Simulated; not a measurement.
{"property": "adsorption energy", "adsorbate": "SiMe3(OEt)", "adsorbate_name": "ethoxytrimethylsilane", "adsorbate_formula": "C5H14OSi", "surface": "bare Ru(0001)", "series": ["Adsorption of trimethylsilyl compounds, Me3SiX, on bare Ru(0001), changing the group X", "Adsorption of SiMe3(OEt) on the close-packed faces of bare metals, changing the metal", "Adsorption of SiMe3(OEt) on the metals, nitrides and oxides that meet in selective deposition, changing the surface", "Adsorption of SiMe3(OEt) on Ru(0001), changing how the surface is ended"], "definition": "The energy of the slab with one adsorbate, less those of the relaxed clean slab and the free adsorbate, so that a negative one means binding. It has no zero-point, thermal or spin–orbit term.", "method": "Plane-wave PAW DFT, with a dipole correction and Gaussian smearing of 0.2 eV, extrapolated to none. r²SCAN+rVV10 relaxed the slabs at a cutoff of 570 eV with a shifted 2×2 mesh, and their energies are single points with a shifted 3×3 mesh. rev-vdW-DF2 and vdW-DF2 each relaxed the lowest structure and its references again, with no search of its own (so a looser form may be lower in it) and with the slab scaled to its own lattice, at 510 eV (570 for vdW-DF2). The free adsorbate is in a box, at Γ with 0.01 eV of smearing, relaxed from a conformer that the learned potential OrbMol chose. The DFT code's cutoffs are the middle of a smooth edge, and its single points have its search for lower electronic states. The slab's runs have no spin.", "slab": "The slab was cut from the bulk crystal, with 4 atomic layers. The lowest 2 are held at the bulk's places. Its cell has 64 Ru, and one adsorbate on one side, which is 0.99 per nm².", "search": "The learned potential PET-MAD with D3 and another learned potential proposed poses from 240 starts and 48 further moves. DFT took a few steps in 11 trials, and went on to relax 7. The search was for the whole molecule, and didn't look for its reactions, whose products may lie much lower. Starts were put in contact, so a barrier may lie between the gas and a structure here.", "known_errors": "Against 16 measured energies of NH₃ and small organic molecules on Cu, Ag, Au and Pt, r²SCAN+rVV10 failed our check. It missed them by 0.22 eV on average (31% of their mean), always binding too strongly, and changes between like cases by 0.22 eV (42%). The other methods' errors in the energies were 11% in rev-vdW-DF2, 34% in vdW-DF2 and 55% in RPBE (4 cases). None of those adsorbates had Si. Against the RPA on its own structures, on Cu, Ru, Mo and TiN, r²SCAN+rVV10 bound molecules more strongly by 0.42 eV on average (44%, in 38 cases), and atoms and radicals by 0.45 eV (12%, in 17). rev-vdW-DF2 did so by 21% and 13%. In 70 random cases, two searches that were at least as thorough as this one differed by over 0.05 eV in five (by up to 1.2 eV, or about 50%), and in a sixth only one of them found a minimum with the molecule whole. So a lower structure is missed in a few per cent or more. In 25 cases, 1.3 to 2 times the area moved the energy by 0.02 eV on average (1%), and 0.19 at most. On ten metallic faces two more held layers moved CO's and O's energies by 0.06 eV on average (2%), and by 0.13 at most.", "adsorption_energy_eV": {"r²SCAN+rVV10": -1.14, "rev-vdW-DF2": -0.85, "vdW-DF2": -0.61}, "agreement": "The 3 functionals agree on the sign. They span 0.53 eV, or 46% of r²SCAN+rVV10's value.", "lower_product_from_another_start": {"about": "So in r²SCAN+rVV10 the whole adsorbate is at best metastable. The barrier to this wasn't calculated and may be high, and other products may lie lower.", "binding": "It is split into C4H11OSi (bonded to the surface's Ru) and CH3 (bonded to the surface's Ru). Within the adsorbate 1 Si–C bond opened.", "energy_from_the_same_zero_eV": {"r²SCAN+rVV10": -1.82, "rev-vdW-DF2": -1.5, "vdW-DF2": -0.33}}, "log10_of_the_desorption_rate_per_s": {"about": "Only an estimate, which takes the binding energy for the barrier. Its prefactor of 1e16 per second is assumed, and could be off by two or three powers of ten. Each 0.1 eV of error in the energy is about another, and r²SCAN+rVV10 mostly binds too strongly, so the true rate is probably higher, and may lie outside the range. A reaction may come first.", "150 °C": {"r²SCAN+rVV10": 2, "range_over_the_functionals": [2, 9]}, "300 °C": {"r²SCAN+rVV10": 6, "range_over_the_functionals": [6, 11]}}, "in_r²SCAN+rVV10": {"geometry": {"about": "A bond here is a distance within 0.4 Å of the sum of two covalent radii, or 0.3 Å with H.", "binding": "Its O is bonded to 1 Ru of the surface.", "bonds_to_the_surface": {"adsorbate O (which had bonds to 1 C and 1 Si) to surface Ru": {"ang": [2.36], "bond_index_ICOBI": [0.17]}}, "height_of_its_lowest_O_over_the_outermost_Ru_ang": 2.42, "its_most_changed_bonds_free_and_adsorbed_ang": {"Si–O": [[1.654, 1.695]], "C–H": [[1.092, 1.119], [1.09, 1.1], [1.098, 1.108], [1.092, 1.098]], "C–O": [[1.419, 1.443]]}, "angles_free_and_adsorbed_deg": {"at its bonded O": [[123.1], [117.0]]}, "largest_move_in_the_slab_but_for_H_ang": {"Ru": 0.07}, "shortest_distance_to_its_periodic_images_ang": 4.81}, "parts_of_the_energy_eV": {"straining_the_slab": 0.07, "straining_the_adsorbate": 0.15, "between_its_periodic_images_without_the_slab": -0.01, "joining_the_two_in_those_shapes": -1.35}, "rVV10's_term_within_the_whole_eV": -0.71, "bader_charges_e": {"net_on_the_adsorbate's_atoms": -0.03, "at_its_closest_bonds_before_and_after": {"adsorbate O (which had bonds to 1 C and 1 Si)": [-1.42, -1.38], "surface Ru": [-0.06, 0.09]}}, "dipole_of_the_free_adsorbate_debye": 0.93, "work_function_clean_and_covered_eV": [5.15, 3.65], "d_band_centre_of_the_clean_site_from_the_fermi_level_eV": {"Ru": -1.59}, "other_relaxed_structures": [{"binding": "1 of its H is bonded to 1 Ru of the surface.", "closest_bonds": ["adsorbate H (which had bonds to 1 C) to surface Ru, 2.04 Å"], "energy_from_the_same_zero_eV": -0.86}], "structure": {"about": "In Å, from the slab's nearest atom, with z along the outward normal.", "cell_ang": [[10.788, 0.0, 0.0], [-5.394, 9.343, 0.0], [0.0, 0.0, 30.0]], "adsorbate": ["Si 0.43 1.74 3.46", "C -1.11 2.75 3.58", "H -1.79 2.34 4.33", "H -0.90 3.79 3.85", "H -1.66 2.78 2.63", "C 1.23 1.56 5.14", "H 1.53 2.51 5.59", "H 2.11 0.91 5.10", "H 0.51 1.10 5.82", "C 0.12 0.03 2.80", "H -0.65 0.07 1.98", "H 1.04 -0.45 2.46", "H -0.35 -0.62 3.54", "C 3.70 3.11 3.28", "C 2.31 3.57 2.92", "O 1.52 2.48 2.39", "H 3.69 2.40 4.11", "H 4.18 2.62 2.42", "H 4.32 3.97 3.55", "H 1.80 4.02 3.77", "H 2.35 4.36 2.14"], "nearest_atoms_of_the_slab": ["Ru 0.00 0.00 0.00", "Ru 2.71 4.71 -0.03", "Ru 1.37 2.37 0.04", "Ru 4.08 2.34 -0.03", "Ru -1.37 2.37 -0.03", "Ru -2.71 0.02 -0.03", "Ru 2.74 0.00 -0.03", "Ru 1.37 -2.34 -0.03", "Ru -1.35 -2.33 -0.03", "Ru -0.01 4.71 -0.03", "Ru -2.69 4.69 -0.03", "Ru 5.41 4.70 -0.03", "Ru 6.76 2.35 -0.03", "Ru 1.36 7.03 -0.03", "Ru 5.41 0.01 -0.03"]}}, "as_the_other_functionals_relaxed_it": {"rev-vdW-DF2": {"lattice_longer_by_percent": 0.5, "bond_from_its_O_to_Ru_ang": 2.4}, "vdW-DF2": {"lattice_longer_by_percent": 3.6, "binding": "No atom of it is within bonding distance of the surface, and it has no ordinary hydrogen bond.", "distance_from_its_H_to_Ru_ang": 2.55}}, "orbital_levels_from_the_vacuum_eV": {"about": "An empty level within 1.2 eV of the vacuum is left out.", "r²SCAN+rVV10": {"free_adsorbate": {"highest_filled": -6.39}}}, "runs_below": "They are those on the slab with its adsorbate, and any that ran out of memory. The references' had like inputs, and are left out with their warnings. The first steps were stopped after six on purpose, which the DFT code can call a failure.", "run_times": ["run in the DFT code that needed more memory: 29 s on 8 vCPUs (AMD EPYC).", "relaxations with a learned potential, and not DFT (85 atoms): 38 s on one shared H100.", "search for poses with the learned potential PET-MAD-S 1.6.0 and D3 (85 atoms): 1,408 s on 16 vCPUs (AMD EPYC).", "r²SCAN+rVV10 first steps from several poses in the DFT code, 4 runs (85 atoms): 356 to 1,517 s each on 8 vCPUs (AMD EPYC).", "r²SCAN+rVV10 relaxation, 7 runs (85 atoms): 105 to 1,058 s each on 8 vCPUs (AMD EPYC).", "r²SCAN+rVV10 single point, 4 runs (85 atoms): 413 to 747 s each on 8 vCPUs (AMD EPYC).", "rev-vdW-DF2 relaxation, 2 runs (85 atoms): 200 to 643 s each on 8 vCPUs (AMD EPYC).", "rev-vdW-DF2 single point, 2 runs (85 atoms): 116 to 125 s each on 8 vCPUs (AMD EPYC).", "vdW-DF2 relaxation, 2 runs (85 atoms): 494 to 837 s each on 8 vCPUs (AMD EPYC).", "vdW-DF2 single point, 2 runs (85 atoms): 85 to 89 s each on 16 vCPUs (AMD EPYC)."]}